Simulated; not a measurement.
{"conductor": "Mo (bcc)", "boundary": "Σ17 (530)[001] symmetric tilt boundary", "disorientation_deg": 28.1, "series": ["The resistance of grain boundaries in Mo (bcc): symmetric tilt about [001]", "The resistance of the Σ17 (530)[001] symmetric tilt boundary in cubic conductors"], "method": "Landauer transmission at zero bias between two semi-infinite perfect crystals, from plane-wave PAW DFT in our DFT code, in r²SCAN, PBEsol and LAK (the meta-GGA of Lebeda, Aschebrock and Kümmel), all on one structure. The junction's potential comes from a slab of 92 atoms, with about 15 Å or more of each crystal, k-points that span 38 Å or more, a Gaussian smearing of 0.1 eV and no search for lower electronic states. The program then solved that slab again with Fermi–Dirac occupations at 300 K, on k-points that it chose for an error of 1% in the resistance (244 inequivalent ones in r²SCAN, where the table of runs counts the first run's). Each crystal's potential comes from a bulk run of its own. The plane waves fade out smoothly around 450 eV in r²SCAN, 300 eV in PBEsol and 570 eV in LAK. The conductance per area, G, is averaged over the electrons' energies at 300 K, with the atoms at rest, and is summed over 1,181 inequivalent k-points in r²SCAN, which the program refined. With G₁ and G₂ the perfect crystals' ballistic conductances, the specific resistance is 1/G − (1/G₁ + 1/G₂)/2, a formula that takes the arriving electrons' directions to be randomised. 1 fΩ m² is 10⁻¹⁵ Ω m².", "structure_found_by": "The clean boundary is flat, ordered and at 0 K. 2,924 trials on interatomic potentials, ranked by the learned potential PET-MAD, proposed its forms. r²SCAN relaxed the best in a periodic bicrystal, whose boundaries are about 13 Å apart, and this is the lowest that ended soundly, or the simplest that ties with it. It was then set between two perfect crystals at r²SCAN's lattice, which were held at the offset of that bicrystal's grains, and r²SCAN relaxed the 20 Å between them again, in a slab with about 7 Å or more of each.", "tests": "On 15 ordered grain boundaries in 11 conductors, 25 Å of each crystal in the slab changed the resistance by at most 0.5%. Relaxing a region about 10 Å thicker around each of those boundaries changed its resistance by at most 2%. As a second code, SIESTA with TBtrans repeated 200 of our smaller ordered boundaries in PBEsol, on the same structures and by the same formula. Of those, 95 had a guest, and 183 were drawn at random. It gave no result on 2 more. Our DFT code's whole resistance differed from SIESTA's by a median 1.3%, and by at most 20%.", "lab_check": "This method missed its lab check. As a share of what measured polycrystals show for each boundary crossed, which is itself uncertain by up to twofold, the median resistance of clean coincidence boundaries was about 90% in Al, 20% in Cu and 20% in Ni. Against less certain measurements it was about 50% in Au and 80% in Mo. Aluminium's coherent twin resisted 9 times as much as in its one measurement, in each of two programs. Earlier studies by this method missed too, as real boundaries in bulk metals resisted more than the calculated ones.", "results": {"r²SCAN": {"specific_resistance_fOhm_m2": 0.866, "conductance_per_fOhm_m2": 0.5883, "perfect_crystal's_ballistic_conductance_per_fOhm_m2": 1.2, "percent_of_channels_reflected": 50.9, "program's_estimate_of_the_k_sum's_error_in_the_conductance_percent": 0.9}, "PBEsol": {"specific_resistance_fOhm_m2": 0.815, "conductance_per_fOhm_m2": 0.6157, "perfect_crystal's_ballistic_conductance_per_fOhm_m2": 1.24, "percent_of_channels_reflected": 50.2, "program's_estimate_of_the_k_sum's_error_in_the_conductance_percent": 0.9}, "LAK": {"specific_resistance_fOhm_m2": 0.942, "conductance_per_fOhm_m2": 0.5534, "perfect_crystal's_ballistic_conductance_per_fOhm_m2": 1.16, "percent_of_channels_reflected": 52.1, "program's_estimate_of_the_k_sum's_error_in_the_conductance_percent": 0.9}}, "range_across_methods_as_percent_of_their_mean": 14.5, "resistivity_that_one_such_boundary_across_a_line_every_10_nm_would_add_uOhm_cm": {"r²SCAN": 8.66, "PBEsol": 8.15, "LAK": 9.42}, "copper_calculated_likewise": {"boundary": "Σ5 (210)[001] symmetric tilt boundary", "specific_resistance_fOhm_m2": {"r²SCAN": 0.142, "PBEsol": 0.14, "LAK": 0.146}, "this_boundary's_over_that": {"r²SCAN": 6.1, "PBEsol": 5.8, "LAK": 6.5}}, "the_boundary": {"about": "In r²SCAN, for the clean boundary in the periodic bicrystal. A bond joins atoms within 3.8 Å. An atom is disturbed if its neighbours lie, as a root mean square, over a tenth of the shortest bond from their places in either grain.", "lattice_constants_A": [3.151, 3.151, 3.151], "energy_J_m2": 2.053, "excess_volume_A3_per_A2": 0.22, "repeat's_area_A2": 28.9, "the_boundary's_plane_is": "a glide plane", "disturbed_atoms_per_nm2": 34.6, "net_bonds_missing_per_nm2": 6.9, "shortest_distances_A": {"bicrystal": {"Mo–Mo": 2.45}, "bulk": {"Mo–Mo": 2.73}}}, "its_electrons": {"method": "r²SCAN", "percent_reflected_at_0.15_eV_below_the_Fermi_level_at_it_and_0.15_eV_above": [51, 51, 51], "least_and_most_Bader_charge_e": {"between_the_crystals": {"Mo": [-0.08, 0.1]}, "in_the_lower_crystal": {"Mo": 0.01}}}, "structure": {"repeat_in_the_plane_A": [[3.1508, 0.0, 0.0], [-1.5754, 9.186, 0.0]], "lower_crystal": {"fills_the_heights_below_A": 3.35, "vectors_A": [[3.1508, 0.0, 0.0], [1.5754, 9.186, 0.0], [1.5754, 2.1614, 0.5404]], "atoms_A": [["Mo", 0.394, 1.216, 6.322]]}, "atoms_between_A": [["Mo", -1.178, 8.78, 3.62], ["Mo", 1.967, 1.755, 4.164], ["Mo", 0.39, 3.917, 4.701], ["Mo", 1.968, 6.079, 5.244], ["Mo", 0.395, 8.238, 5.785], ["Mo", 0.397, 1.214, 6.318], ["Mo", 1.966, 3.373, 6.868], ["Mo", 0.394, 5.542, 7.399], ["Mo", -1.174, 7.696, 7.95], ["Mo", 1.971, 0.671, 8.483], ["Mo", 0.369, 2.818, 9.007], ["Mo", 1.942, 5.018, 9.542], ["Mo", 0.455, 7.138, 10.14], ["Mo", 0.466, 0.148, 10.603], ["Mo", 1.871, 2.297, 11.238], ["Mo", 0.248, 4.439, 11.581], ["Mo", -0.872, 6.678, 12.529], ["Mo", 0.657, 8.878, 12.658], ["Mo", 1.445, 4.285, 13.71], ["Mo", -0.084, 2.085, 13.839], ["Mo", -0.539, 9.032, 14.787], ["Mo", 1.083, 6.89, 15.131], ["Mo", -0.322, 4.741, 15.766], ["Mo", 1.243, 2.545, 16.229], ["Mo", 2.73, 0.425, 16.827], ["Mo", -0.418, 7.411, 17.361], ["Mo", 1.184, 5.264, 17.885], ["Mo", -0.387, 3.103, 18.419], ["Mo", 1.182, 0.949, 18.97], ["Mo", 1.178, 7.966, 19.5], ["Mo", -0.39, 5.807, 20.05], ["Mo", 1.183, 3.645, 20.584], ["Mo", 2.756, 1.486, 21.125], ["Mo", -0.398, 8.51, 21.668], ["Mo", 1.179, 6.349, 22.205], ["Mo", -0.39, 4.187, 22.748]], "upper_crystal": {"fills_the_heights_above_A": 23.019, "vectors_A": [[-3.1508, 0.0, 0.0], [-1.5754, -9.186, 0.0], [-1.5754, -2.1614, 0.5404]], "atoms_A": [["Mo", 1.182, 7.97, 19.506]]}}, "run_times": ["r²SCAN relaxation between two leads, in our DFT code (62 atoms): 21 s on one H200.", "r²SCAN transmission in our DFT code (92 atoms): 300 s on one H200.", "PBEsol transmission in our DFT code (92 atoms): 224 s on one H200.", "LAK transmission in our DFT code (92 atoms): 361 s on one H200."]}